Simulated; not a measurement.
{"formula": "CsAc(CO3)2", "space_group": "C2/c", "property": "Bader charges", "method": {"name": "r²SCAN, with Bader's analysis of the density", "program": "our DFT code", "known_error": "In our tests on over 100 crystals, our DFT code's and VASP's mean charges of an element differed by 0.01 e in the median, and by about 0.3 e at most, in perchlorates, where our DFT code's match a calculation with all the electrons."}, "notes": ["A Bader charge is not an oxidation state: in a salt it's usually smaller, and in an alloy it also counts how the atoms share the space.", "Our own script averages the atoms' charges, and gives any maximum of the density on a bond between two like atoms of a non-metal or metalloid to those atoms.", "The values leave out spin–orbit coupling.", "The remaining notes are on the crystal's structure and ground state.", "The gap in r²SCAN is typically 20 to 30% too narrow, by our tests."], "values": {"mean_charges_e": {"Cs": 0.9, "Ac": 2.44, "C": 2.35, "O": -1.34}, "mean_basin_volumes_Å3": {"Cs": 35.3, "Ac": 22.2, "C": 3.3, "O": 17.1}}, "structure": {"cell": {"a": 9.439, "b": 10.039, "c": 7.656, "beta": 112.68}, "sites": [["Cs", "4e", 0, 0.1162, 0.25], ["Ac", "4e", 0, 0.6094, 0.25], ["C", "8f", 0.2269, 0.3853, 0.2545], ["O", "8f", 0.093, 0.3878, 0.1143], ["O", "8f", 0.1781, 0.2084, 0.7312], ["O", "8f", 0.2423, 0.0208, 0.623]], "relaxed_in": "r²SCAN", "starting_structure": "a calculated one from the Alexandria database"}, "ground_state": {"method": "r²SCAN", "program": "our DFT code", "energy_above_hull_meV_per_atom": 0, "magnetic_order": "none"}, "run_times": {"this_property": ["Our DFT code, r²SCAN single point with Bader charges (20 atoms, 128 k-points): 26 s on 16 vCPUs (Intel Xeon)."]}}